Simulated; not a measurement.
{"formula": "Nb2SnC", "space_group": "P6_3/mmc", "property": "the elastic constants, and the bulk, shear and Young's moduli", "method": {"name": "small strains, starting from the crystal as relaxed in OFR2", "program": "VASP 6.6.1", "run_in": "OFR2", "as_run": ["VASP strained the relaxed crystal, in OFR2."], "in_general": "The cell is strained slightly along each independent direction, its atoms are relaxed, and the elastic constants are read from the stresses, in the ground state's own method and magnetic order. The moduli are Hill's means for a dense polycrystal at 0 K. They say how a perfect crystal gives at first, and nothing of when it yields or breaks. Our DFT code, VASP or ABINIT gives the forces and stresses, and our own scripts fit the constants to them. Outside our DFT code they also relax the atoms, and they correct VASP's stress for its cutoff."}, "notes": ["VASP strained the relaxed crystal, in OFR2."], "structure": {"cell": {"a": 3.261, "c": 13.694}, "sites": [["Nb", "4f", "1/3", "2/3", 0.5832], ["Sn", "2c", "1/3", "2/3", 0.25], ["C", "2a", 0, 0, 0]], "relaxed_in": "OFR2", "starting_structure": "a calculated one from the Materials Project"}, "values": {"bulk_modulus_in_GPa": null, "shear_modulus_in_GPa": null, "Young's_modulus_in_GPa": null}, "notes_on_the_results": {"notes": ["Stiffness: no result. A strained cell's electrons did not reach self-consistency."]}, "run_times": {"this_calculation": ["The learned potential PET-OMat, finite-difference Hessian to precondition DFT's relaxation, 3 runs (8 atoms): 9 s each on 4 vCPUs (AMD EPYC), summing to 27 s.", "VASP, OFR2 relaxation in a fixed cell for the elastic constants, 2 runs (8 atoms, 2,205 k-points): 21 min (2 steps) and 36 min (3 steps) on 16 vCPUs.", "VASP, OFR2 relaxation in a fixed cell for the elastic constants, with its SCF unconverged, 4 runs (8 atoms, 2,205 k-points): 79 to 97 min each on 32 vCPUs, summing to 5.9 h.", "VASP, check of an input that wasn't run for the elastic constants, unfinished, 2 runs: 2 s each on 32 vCPUs (AMD EPYC).", "Together these used 205 vCPU-hours."]}}